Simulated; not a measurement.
{"subject": "Diffusion of one H adatom on monolayer 1T-SnS₂", "series": ["Adatoms on monolayer 1T-SnS₂, in which the adatom changes", "H adatoms on free-standing monolayers, in which the monolayer changes"], "substrate": "The cell has Sn₁₆S₃₂ and one adatom, in 14.62 × 14.62 Å at 60°, and is 18.4 Å high. The sheet is free-standing, with no atom held, and its unstrained r²SCAN+rVV10 lattice constant is 3.655 Å. The clean slab was relaxed in each semilocal method, also from one random shake, which found nothing lower by over 0.02 eV.", "method": {"r²SCAN+rVV10": "Plane-wave PAW in the DFT code, with a cutoff of 510 eV (the middle of a smooth one), 2 × 2 k-points centred on Γ, Gaussian smearing of 0.01 eV extrapolated to zero, and a dipole correction. Spin is collinear, with a free moment. Each site and saddle is converged to 0.03 eV/Å on DFT's own forces, and each saddle's DFT curvature along its path is negative or nearly zero, unless a doubt says otherwise. Forces had an SCF tolerance of 1e-6 eV an atom, which is looser than the default. Each energy had the default, and the program's search for lower electronic states.", "rev-vdW-DF2": "Converged in the same way at its own lattice constant (+0.8%), with a cutoff of 510 eV. Its points began at r²SCAN+rVV10's, and it had no search of its own for other sites or paths.", "PBEsol": "Converged in the same way at its own lattice constant (-0.3%), with a cutoff of 510 eV. Its points began at r²SCAN+rVV10's, and it had no search of its own for other sites or paths.", "HSE06+D3(BJ)": "Single points on r²SCAN+rVV10's structures, at 510 eV, with the search for lower electronic states. D3 has its published weights, under which its coefficients can jump along a path, so the barriers are HSE06's without it. Only each route's highest saddle was repeated.", "search": "The learned potential PET-MAD-S v1.6.0, corrected to this case's 29 r²SCAN+rVV10 points, proposed the structures. From 8 unlike places it found 2 sites and traced 3 paths between sites. Exchange with the surface's atoms isn't covered. Every energy here is DFT's, but which sites a saddle joins, and the stability of each point in other directions, rest on that corrected potential.", "left_out": "The energies have no zero-point or thermal part, and no spin–orbit coupling. The cell is neutral, and the surface has no defects but those named."}, "known_errors": ["Against 87 measured barriers on flat faces, mostly of metals, r²SCAN+rVV10's median error is 26% (0.08 eV), more often too high than too low, which misses our mark of 20%. Between cases that share an adatom or a substrate and differ by over 0.1 eV, it has the right order in 169 of 186 pairs, with a mean error of 47% of the mean difference. The measurements have errors too, and those of different laboratories sometimes differ severalfold. Only 9 of them aren't on metals (Ge(001), Si(001), TiO2(110), graphene), and there the median error is 31% (0.09 eV), or 26% in PBEsol.", "Against 26 measured adsorption energies of metal atoms, nearly all on metals, r²SCAN+rVV10's median error is 26% (0.53 eV; always guessing the measured median gives 15%), and it binds too strongly in 21. That misses our mark of 10%.", "A harder search from other starts, begun on another potential, was made for 10 random cases of this sort. It changed 1 of 8 barriers by over 0.03 eV (+0.03 eV), and 1 more had a value in only one of the searches. Rearranged structures are only met by chance, and it met one over 0.1 eV below the usual search's lowest in none of those cases. In one its lowest site was 0.4 eV (15%) higher.", "In 5 random cases on sheets, a wider cell changed barriers by a mean of 0.01 eV (2% of their mean size) and at most 0.02 eV, and adsorption energies by a mean of 0.03 eV (1% of their mean size) and at most 0.08 eV. In 1 case the larger cell gave no barrier."], "meanings": "An adsorption energy is from the clean slab and the free atom, and is negative where the atom binds. A barrier for hopping is the highest saddle on the lowest route that was found from the adatom's lowest site to a copy of it, less that site's energy. A structure counts as rearranged, and not as a site, if an atom of the slab has left its place, or if the adatom lies over 2 Å below where it would touch the slab from above (by covalent radii).", "doubts": ["Some of these results are doubtful; see the notes after them."], "energies_eV": {"barrier for hopping, in the easiest direction": {"r²SCAN+rVV10": 0.414, "rev-vdW-DF2": 0.418, "PBEsol": 0.286, "HSE06": 0.44}, "adsorption energy": {"r²SCAN+rVV10": -1.398, "rev-vdW-DF2": -1.78, "PBEsol": -1.703, "HSE06+D3(BJ)": -1.211}}, "agreement_between_methods": ["The barrier for hopping spans 0.154 eV among these 4 methods, or 40% of their mean size.", "The adsorption energy spans 0.569 eV among these 4 methods, or 37% of their mean size.", "They agree on the sign of each energy that more than one of them gives."], "rates_per_second": {"about": "At 25, 100, 250 and 400 °C, for crossing one copy of that saddle from the site that its barrier counts from, by transition-state theory with no tunnelling or recrossing. Every method takes r²SCAN+rVV10's prefactors, which treat the adatom alone, on a held slab, as a quantum harmonic oscillator. The prefactors haven't been checked against measurements, and an error of 0.1 eV in a barrier changes a rate 49-fold at 25 °C and 5.6-fold at 400 °C.", "hopping, in the easiest direction": {"prefactor": "2.7e14, 1.3e14, 6.2e13, 4.1e13 (from vibrations of 12.0, 13.2 and 76.9 THz at the site, and 23.0 and 29.2 THz across the saddle)", "r²SCAN+rVV10": "2.7e7, 3.4e8, 6.3e9, 3.3e10", "rev-vdW-DF2": "2.3e7, 3.0e8, 5.8e9, 3.1e10", "PBEsol": "4.0e9, 1.8e10, 1.1e11, 3.0e11", "HSE06": "9.9e6, 1.5e8, 3.6e9, 2.1e10", "fastest_over_slowest": "4.0e2, 1.2e2, 30, 14"}}, "routes_in_r²SCAN+rVV10": {"barrier for hopping, in the easiest direction": "Routes of this height span the whole plane. On the corrected potential one of them has 3 moves, of 1.6, 1.1 and 1.1 Å, and advances by (-1.8, -3.2) Å."}, "sites_and_saddles_in_r²SCAN+rVV10": {"lowest site": {"place": "1.0 Å from the site above a chalcogen of the lower plane", "nearest_neighbours_A": "1 S at 1.35", "height_over_the_clean_slab's_outermost_atom_A": 1.03, "most_displaced_atom_of_the_slab": "Sn, by 0.35 Å", "adatom's_Bader_charge_e": 0.06, "adatom's_Hirshfeld_moment_muB": 0.0, "cell's_moment_muB": 0.47, "atoms_around_the_adatom_A": "H 0.00 0.00 0.00; S 0.91 -0.53 -0.85; S -2.69 -0.57 -0.98; S -0.86 2.62 -0.98; Sn -0.90 -1.64 -2.45; Sn 0.97 1.60 -2.45; Sn -2.69 1.55 -2.45; S -0.83 -3.74 -1.00; S 2.82 2.59 -1.00; S -0.83 0.48 -3.88"}, "saddle of the hop": {"energy_over_the_lowest_site_eV": 0.414, "place": "0.8 Å from the site above a chalcogen of the lower plane", "nearest_neighbours_A": "2 S at 1.67, 1 Sn at 2.50", "height_over_the_clean_slab's_outermost_atom_A": 0.37, "most_displaced_atom_of_the_slab": "Sn, by 0.25 Å", "adatom's_Bader_charge_e": 0.19, "adatom's_Hirshfeld_moment_muB": 0.02, "cell's_moment_muB": 0.5, "adatom's_rough_share_of_the_motion_along_the_path": 0.55, "atoms_around_the_adatom_A": "H 0.00 0.00 0.00; S 0.61 1.52 -0.33; S -1.02 -1.29 -0.33; Sn -1.20 0.70 -2.07; S 2.55 -1.47 -0.36; Sn 0.71 -2.50 -1.82; Sn 2.52 0.64 -1.82; S 0.72 -0.42 -3.34; S -2.96 1.71 -0.46"}}, "clean_surface": {"band_edges_on_a_Γ_centred_3x3_mesh_from_the_vacuum_eV": {"r²SCAN+rVV10": [-7.12, -5.16], "HSE06+D3(BJ)": [-7.41, -4.94]}, "the_same_at_the_k_points_of_the_adatom's_runs,_which_can_miss_the_edges": {"r²SCAN+rVV10": [-7.12, -5.16], "HSE06+D3(BJ)": [-7.41, -4.94]}}, "free_atom": {"moment_muB": {"r²SCAN+rVV10": 1.0, "rev-vdW-DF2": 1.0, "PBEsol": 1.0, "HSE06+D3(BJ)": 1.0}}, "notes_on_the_results": {"doubts": ["In r²SCAN+rVV10 the lowest site and saddle of the hop have partly filled or nearly touching levels, so the energy and moment there may depend on the cell and the k-mesh, and no polaron was sought.", "For the saddle of the hop, the program warned in HSE06+D3(BJ) of changed filling.", "For the lowest site, the program warned in HSE06+D3(BJ) of excitonic instability.", "For the lowest site, the program warned in HSE06+D3(BJ) that the state's uneven filling of the k-points may be an artefact of exact exchange.", "For the saddle of the hop, the program warned in HSE06+D3(BJ) of unstable filling.", "In HSE06+D3(BJ) the lowest site and saddle of the hop have partly filled or nearly touching levels, so the energy and moment there may depend on the cell and the k-mesh, and no polaron was sought."]}, "run_times": ["r²SCAN+rVV10 scan of a sheet's lattice constant in the DFT code (3 atoms): 14 s on 8 vCPUs (AMD EPYC).", "r²SCAN+rVV10 relaxation of a clean slab (48 atoms): 58 s on 16 vCPUs (AMD EPYC).", "search for sites and paths on the learned potential PET-MAD-S v1.6.0 (49 atoms): 60 s on 8 vCPUs (AMD EPYC).", "r²SCAN+rVV10 single points that steer the search in the DFT code, 4 runs (49 atoms): 86 to 309 s each on 16 vCPUs (AMD EPYC, Intel Xeon).", "search for sites and paths on the learned potential PET-MAD-S v1.6.0, corrected to the DFT points so far, 3 runs (49 atoms): 91 to 117 s each on 8 vCPUs (AMD EPYC).", "r²SCAN+rVV10 points that settle a minimum, and its search for lower states, in the DFT code, 3 runs (49 atoms): 171 to 639 s each on 16 vCPUs (AMD EPYC, Intel Xeon).", "r²SCAN+rVV10 points that settle a saddle, and its search for lower states, in the DFT code (49 atoms): 397 s on 16 vCPUs (AMD EPYC).", "r²SCAN+rVV10 single point of a clean slab, with the search for lower states, in the DFT code (48 atoms): 57 s on 16 vCPUs (AMD EPYC).", "r²SCAN+rVV10 states of a free atom in the DFT code (1 atoms): 43 s on 8 vCPUs (AMD EPYC).", "r²SCAN+rVV10 single point of a clean slab, for its band edges, in the DFT code (48 atoms): 8 s on one H200.", "r²SCAN+rVV10 single points for the adatom's vibrations in the DFT code, 2 runs (49 atoms): 165 to 562 s each on 16 vCPUs (AMD EPYC 9755, Intel Xeon 6975P-C).", "rev-vdW-DF2 scan of a sheet's lattice constant in the DFT code (3 atoms): 21 s on 8 vCPUs (AMD EPYC).", "rev-vdW-DF2 relaxation of a clean slab, 2 runs (48 atoms): 14 to 67 s each on 16 vCPUs (AMD EPYC).", "rev-vdW-DF2 single point of a clean slab, with the search for lower states, in the DFT code (48 atoms): 74 s on 16 vCPUs (Intel Xeon).", "rev-vdW-DF2 states of a free atom in the DFT code (1 atoms): 23 s on 8 vCPUs (AMD EPYC).", "rev-vdW-DF2 points that settle a saddle, and its search for lower states, in the DFT code (49 atoms): 213 s on 16 vCPUs (AMD EPYC).", "rev-vdW-DF2 points that settle a minimum, and its search for lower states, in the DFT code (49 atoms): 231 s on 16 vCPUs (Intel Xeon).", "PBEsol scan of a sheet's lattice constant in the DFT code (3 atoms): 15 s on 8 vCPUs (AMD EPYC).", "PBEsol relaxation of a clean slab, 2 runs (48 atoms): 8 to 37 s each on 16 vCPUs (AMD EPYC).", "PBEsol single point of a clean slab, with the search for lower states, in the DFT code (48 atoms): 156 s on 16 vCPUs (Intel Xeon).", "PBEsol states of a free atom in the DFT code (1 atoms): 8 s on 8 vCPUs (AMD EPYC).", "PBEsol points that settle a saddle, and its search for lower states, in the DFT code (49 atoms): 113 s on 16 vCPUs (AMD EPYC).", "PBEsol points that settle a minimum, and its search for lower states, in the DFT code (49 atoms): 168 s on 16 vCPUs (AMD EPYC).", "HSE06+D3(BJ) single point of a clean slab, with the search for lower states, in the DFT code (48 atoms): 39 s on one H100.", "HSE06+D3(BJ) states of a free atom in the DFT code (1 atoms): 17 s on 8 vCPUs (AMD EPYC).", "HSE06+D3(BJ) single point of a clean slab, for its band edges, in the DFT code (48 atoms): 8 s on one H200.", "HSE06+D3(BJ) single points, with the search for lower states, in the DFT code (49 atoms): 60 s on one H100."]}